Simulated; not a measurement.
{"formula": "C10H18O4S2", "space_group": "P2_1/c", "property": "orbital make-up of the electronic states", "method": {"name": "r²SCAN+rVV10, with Löwdin's projections of the states", "program": "our DFT code", "known_error": "In our tests on 61 crystals, our DFT code and VASP agreed within 0.05 eV on a centre and 1 point on a share nine times in ten, but another choice of orbitals often changes a share by 10 to 60% of itself, and typically moves a centre by 0.1 eV, or by 0.3 for an early metal's d and 0.7 for a metal's p."}, "notes": ["Our DFT code projects the states on free atoms' orbitals, made orthogonal by Löwdin's method, and our own script averages over energy, so counts and shares are approximate.", "A shell's centre is the mean energy of the middle 80% of its filled states, over all its element's atoms, and its marks are the means around their 10% and 90% points. Its count includes its share of the bonds, so a formally empty shell has one too.", "Energies are from the valence-band top, and states are counted down to −12 eV. A shell may have gaps between its marks, so its centre is a mean and needn't be a level. Weight in a distant band can pull a mark far out, and the centre too.", "The shares of the highest filled and the lowest empty state are means over any states that are degenerate with them. Those within 0.3 eV can differ, since a flatter band nearby can outweigh that state.", "The rest of the states lies in shells that aren't named, such as most elements' outer s, or in no orbital, as between the atoms.", "The remaining notes are on the crystal's structure and ground state.", "In a crystal of molecules, the gap in r²SCAN+rVV10 was typically 35 to 45% narrower than by G₀W₀ in our tests."], "caution": "Some of these results are doubtful; see the notes after them.", "structure": {"cell": {"a": 5.618, "b": 10.542, "c": 11.891, "beta": 117.89}, "sites": [["C", "4e", 0.1029, 0.0293, 0.0305], ["C", "4e", 0.1411, 0.2509, 0.2187], ["C", "4e", 0.3288, 0.0403, 0.323], ["C", "4e", 0.3546, 0.7196, 0.1546], ["C", "4e", 0.3738, 0.1573, 0.26], ["H", "4e", 0.051, 0.7059, 0.3438], ["H", "4e", 0.1351, 0.2168, 0.8045], ["H", "4e", 0.1354, 0.5047, 0.7625], ["H", "4e", 0.1706, 0.1666, 0.6716], ["H", "4e", 0.1892, 0.6517, 0.1244], ["H", "4e", 0.3263, 0.072, 0.4098], ["H", "4e", 0.3153, 0.7008, 0.702], ["H", "4e", 0.3648, 0.7557, 0.0711], ["H", "4e", 0.4905, 0.5289, 0.849], ["O", "4e", 0.3947, 0.2212, 0.0477], ["O", "4e", 0.385, 0.5196, 0.3473], ["S", "4e", 0.3999, 0.11, 0.1195]], "relaxed_in": "r²SCAN+rVV10", "starting_structure": "a measured one from the Crystallography Open Database"}, "values": {"filled_shells": {"C 2p": {"electrons_per_atom": 3.2, "centre_eV": -2.99, "lower_mark_eV": -8.2, "upper_mark_eV": -0.8}, "H 1s": {"electrons_per_atom": 0.8, "centre_eV": -4.2, "lower_mark_eV": -10.8, "upper_mark_eV": -1.3}, "O 2p": {"electrons_per_atom": 4.8, "centre_eV": -2.14, "lower_mark_eV": -5.6, "upper_mark_eV": -0.3}, "S 3p": {"electrons_per_atom": 1.9, "centre_eV": -6.6, "lower_mark_eV": -10.9, "upper_mark_eV": -2.6}}, "shares_within_0.3_eV_of_the_valence_band_top_percent": {"O 2p": 52, "C 2p": 37, "H 1s": 5, "S 3p": 1, "the rest": 5}, "shares_within_0.3_eV_of_the_conduction_band_bottom_percent": {"C 2p": 66, "S 3p": 9, "O 2p": 7, "H 1s": 2, "the rest": 16}, "shares_of_the_highest_filled_state_percent": {"O 2p": 48, "C 2p": 34, "H 1s": 8, "S 3p": 2, "the rest": 8}, "shares_of_the_lowest_empty_state_percent": {"C 2p": 64, "S 3p": 9, "O 2p": 8, "H 1s": 2, "the rest": 17}}, "ground_state": {"method": "r²SCAN+rVV10", "program": "our DFT code", "energy_above_hull_meV_per_atom": 224, "magnetic_order": "none"}, "notes_on_the_results": {"notes": ["What a shell has below the lowest energy that is counted, as in the 2s bands of N, O and F, is left out, so its count can be short. That limit may run through a band here, so the marks and centres of H 1s and S 3p may depend on it."]}, "run_times": {"this_property": ["Our DFT code, r²SCAN+rVV10 single point with density of states (68 atoms, 45 k-points, 360-point k-mesh for the density of states): 1.9 min on 16 vCPUs (AMD EPYC)."]}}